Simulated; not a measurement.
{"material": "amorphous SiO₂/largely crystalline HfO₂ with an oxide layer of 75% Be and 25% In", "family": "dipole layers between amorphous silica and largely crystalline hafnia", "design": {"dopant": "In", "codopant": "Be", "share": 75}, "added_cations_1e14_per_cm2": {"Be": 5.44, "In": 1.81}, "method": "Learned potentials made this structure. NEP89 quenched the two films, and PET-MAD relaxed them, and then, with every mass set to 25 u, melted the middle of the stack at 5000 K, held it at 3200 K for 4.5 ps, cooled it to 1400 K in 9 ps and then to 100 K, and relaxed it. r²SCAN at 500 eV (PAW, Γ point, dipole correction) then relaxed it for up to 12 steps, towards 0.12 eV/Å. Atoms tagged 0 stayed where the potentials put them, and those tagged 2 moved as one body. The undoped stacks' and crystalline oxides' values were calculated beforehand in the DFT code, with the same PAW files. A threshold shift is the vacuum step of a blank, which is the same stack with a layer of HfO₂, less this stack's.", "check_against_measurements": "This method missed its check: for six elements, differences between mean shifts were 0.32 V off, where 0.25 was allowed and predicting no change gives 0.44. That supports a large change's direction, and not its size. The other quantities are unchecked. No measured shift was compared for Be. No measured shift was compared for In.", "limits": "There is no silicon channel, gate metal or fixed charge, and the layer was put at the interface by hand. The potentials have no explicit long-range electrostatics. PET-MAD's energies favour large dipoles more than r²SCAN's do, so it probably exaggerates differences between layers. The slab's free faces can set its gap. The melt's height is fixed by an assumed volume for each oxide, which the added thickness mostly repeats.", "note": "This is one small glass. Its step scatters from glass to glass by 0.6 to 1.2 V, depending on the layer, so only the mean of many is a prediction. A state's shares are as the DFT code divides it among the atoms, and another division would give other shares.", "zero_of_the_shifts": "The blank only adds HfO₂ to HfO₂, which should shift nothing, yet its vacuum step lies 0.26 ± 0.05 V from that of the stack with no layer, for an unknown cause. So the zero of these shifts is unsure by about that much, and those from the blank were mostly more negative than the measured ones.", "threshold_shift_of_all_cells_V": {"mean": 0.143, "standard_error": 0.076, "cells": 128, "mean_from_the_stack_with_no_layer": 0.407}, "r2SCAN": {"vacuum_step_hafnia_less_silica_eV": -1.532, "slab_gap_eV": 3.433, "highest_filled_state_shares": {"Si": 0.0, "O": 0.96, "Hf": 0.04, "In": 0.0, "Be": 0.0}, "lowest_empty_state_shares": {"Si": 0.07, "O": 0.49, "Hf": 0.0, "In": 0.42, "Be": 0.02}, "threshold_shift_V": -0.87, "largest_force_left_eV_per_angstrom": 0.11, "dopants": {"Be": {"effective_coordination_number": 3.57, "oxygen_bond_angstrom": 1.608, "share_of_its_oxygens_on_Si": 0.47, "share_of_its_oxygens_on_Hf": 0.76}, "In": {"effective_coordination_number": 4.53, "oxygen_bond_angstrom": 2.122, "share_of_its_oxygens_on_Si": 0.8, "share_of_its_oxygens_on_Hf": 0.3}}, "Si_O_Si_bridges": 40, "oxygens_on_one_Si": 16, "O_O_bonds": 0}, "structure_from_the_learned_potentials": {"cell_angstrom": [10.5, 10.5, 28.0], "elements": "Si O O O O O Si Si Si O O Si O O O O Si O Si O O Si Si O O O Si O O Si O O Si Si O Si O Si O O Si Si Si O O O O O Si O O O O O O O O O Si O O O Si O Si O Si O O O Si O Hf Hf Hf O O O O O O O O O O O O Hf Hf Hf O O Hf Hf Hf O Hf Hf O Hf Hf O O O O O Hf O O O Hf Hf O Hf O O O Hf O Hf O O O O O O O O Hf O O O O O O Hf Hf Hf O Hf O O O O In O O Be Be O Be O O Be O Be Be O In O O", "tags": "11100010111010010101100000010100011110001100100101010010101101101001010122221122211221111112112221212121112211112111221221111222221221212221112211111111111111111", "positions_angstrom": [[0.157, 5.224, 12.84], [8.929, 5.066, 9.865], [3.52, 7.55, 9.915], [1.648, 9.165, 5.637], [3.771, 7.743, 5.26], [7.476, 1.032, 5.9], [5.085, 0.356, 13.751], [8.667, 5.42, 8.314], [6.606, 9.209, 11.735], [9.717, 1.318, 12.418], [5.25, 8.381, 11.666], [5.131, 8.196, 6.046], [10.306, 9.152, 12.44], [7.151, 5.95, 8.194], [3.136, 3.356, 7.203], [6.912, 4.894, 12.924], [9.757, 3.975, 6.291], [9.682, 3.955, 12.332], [4.71, 3.02, 7.175], [3.97, 1.456, 13.253], [1.672, 4.206, 9.468], [0.182, 9.459, 6.253], [2.316, 7.725, 5.956], [6.136, 0.165, 7.923], [9.752, 8.157, 5.916], [8.655, 4.036, 7.48], [6.038, 0.501, 6.363], [2.843, 7.536, 12.426], [9.465, 2.635, 5.486], [2.034, 3.875, 11.019], [4.958, 1.707, 6.237], [1.26, 6.576, 5.537], [10.224, 6.617, 6.101], [4.05, 7.341, 11.427], [5.755, 1.186, 14.988], [4.878, 2.603, 10.284], [8.966, 8.388, 14.632], [5.891, 5.716, 7.205], [1.317, 1.88, 8.504], [0.708, 3.971, 7.008], [6.51, 0.588, 9.492], [5.44, 4.642, 12.272], [0.189, 0.71, 8.663], [9.818, 6.382, 7.673], [7.813, 8.27, 12.26], [0.458, 9.828, 7.829], [9.933, 0.17, 5.538], [5.143, 1.017, 10.396], [9.016, 1.282, 6.254], [3.546, 3.294, 10.835], [6.062, 6.858, 6.031], [0.081, 0.266, 10.214], [9.345, 1.273, 7.874], [4.539, 5.926, 8.096], [1.484, 5.159, 11.854], [2.402, 7.455, 7.566], [9.888, 6.643, 12.792], [9.585, 5.311, 5.363], [0.163, 0.152, 11.838], [4.749, 5.869, 11.517], [4.741, 8.423, 7.617], [5.898, 6.082, 14.966], [9.196, 8.094, 13.062], [5.104, 2.772, 8.719], [6.947, 4.908, 14.593], [5.697, 9.625, 5.54], [1.774, 3.389, 8.073], [1.438, 2.642, 11.923], [5.662, 4.224, 6.605], [7.56, 1.788, 9.773], [3.788, 7.325, 8.373], [7.019, 9.749, 10.266], [4.36, 4.526, 22.301], [7.86, 9.779, 22.319], [6.109, 1.862, 21.204], [7.86, 0.747, 20.926], [2.585, 7.292, 19.115], [0.17, 7.084, 16.786], [6.111, 8.485, 22.688], [4.361, 3.274, 20.716], [7.863, 8.528, 20.733], [7.849, 1.789, 16.662], [1.928, 9.447, 17.644], [6.107, 5.674, 22.733], [6.106, 0.428, 22.74], [1.499, 10.174, 15.271], [7.394, 9.566, 17.451], [4.147, 1.259, 18.214], [4.717, 4.303, 18.731], [8.03, 5.675, 18.758], [4.529, 3.047, 17.258], [4.36, 0.746, 20.919], [0.772, 8.044, 18.504], [0.582, 2.779, 18.284], [4.359, 9.781, 22.316], [0.859, 0.748, 20.919], [0.859, 4.528, 22.306], [7.834, 0.812, 18.273], [4.362, 8.526, 20.732], [4.198, 2.833, 14.974], [7.858, 4.526, 22.304], [8.115, 6.496, 16.978], [2.61, 0.431, 22.737], [6.039, 1.516, 19.024], [6.223, 7.011, 19.151], [0.814, 1.364, 16.92], [2.611, 7.116, 21.213], [9.606, 3.234, 22.679], [10.011, 9.543, 17.57], [2.672, 7.69, 15.252], [3.388, 9.44, 16.204], [4.064, 6.317, 15.686], [9.613, 8.487, 22.689], [9.968, 5.285, 16.266], [4.79, 8.007, 16.623], [3.157, 4.542, 15.433], [7.86, 6.002, 20.921], [9.609, 1.865, 21.208], [4.471, 3.988, 13.327], [9.611, 7.118, 21.214], [2.611, 5.675, 22.734], [9.53, 4.436, 18.121], [1.692, 0.255, 12.461], [9.537, 7.128, 19.17], [4.134, 5.853, 17.698], [2.611, 3.235, 22.671], [0.855, 3.274, 20.722], [9.611, 0.43, 22.741], [2.61, 1.864, 21.202], [7.859, 3.275, 20.719], [8.493, 4.925, 14.979], [9.609, 5.675, 22.734], [0.861, 5.999, 20.92], [4.374, 9.822, 18.143], [0.86, 8.525, 20.732], [4.52, 7.83, 18.599], [0.86, 9.781, 22.315], [6.11, 7.117, 21.212], [6.108, 3.233, 22.673], [8.695, 8.37, 16.604], [2.531, 2.129, 19.043], [3.422, 1.051, 16.276], [4.361, 6.0, 20.915], [2.61, 8.487, 22.686], [8.15, 3.461, 10.789], [6.303, 3.524, 15.192], [0.624, 4.92, 14.381], [0.759, 10.271, 16.889], [10.445, 2.622, 12.399], [6.303, 10.429, 12.777], [6.856, 2.122, 15.61], [9.554, 1.718, 19.052], [0.972, 3.948, 16.649], [1.685, 3.941, 15.183], [2.034, 2.406, 14.546], [1.801, 1.244, 15.649], [2.346, 1.656, 12.999], [4.195, 9.614, 14.269], [2.099, 8.983, 13.579], [6.565, 4.361, 18.617], [5.98, 3.549, 11.103]]}, "structure_after_r2SCAN": {"cell_angstrom": [10.5, 10.5, 28.0], "elements": "Si O O O O O Si Si Si O O Si O O O O Si O Si O O Si Si O O O Si O O Si O O Si Si O Si O Si O O Si Si Si O O O O O Si O O O O O O O O O Si O O O Si O Si O Si O O O Si O Hf Hf Hf O O O O O O O O O O O O Hf Hf Hf O O Hf Hf Hf O Hf Hf O Hf Hf O O O O O Hf O O O Hf Hf O Hf O O O Hf O Hf O O O O O O O O Hf O O O O O O Hf Hf Hf O Hf O O O O In O O Be Be O Be O O Be O Be Be O In O O", "tags": "11100010111010010101100000010100011110001100100101010010101101101001010122221122211221111112112221212121112211112111221221111222221221212221112211111111111111111", "positions_angstrom": [[0.159, 5.136, 12.797], [8.922, 5.057, 9.863], [3.532, 7.59, 9.913], [1.648, 9.165, 5.637], [3.771, 7.743, 5.26], [7.476, 1.032, 5.9], [5.133, 0.317, 13.663], [8.667, 5.42, 8.314], [6.677, 9.148, 11.674], [9.794, 1.193, 12.492], [5.357, 8.265, 11.643], [5.131, 8.196, 6.046], [10.437, 9.049, 12.388], [7.151, 5.95, 8.194], [3.136, 3.356, 7.203], [6.931, 4.853, 12.812], [9.757, 3.975, 6.291], [9.692, 3.862, 12.289], [4.71, 3.02, 7.175], [4.036, 1.443, 13.17], [1.689, 4.205, 9.462], [0.182, 9.459, 6.253], [2.316, 7.725, 5.956], [6.136, 0.165, 7.923], [9.752, 8.157, 5.916], [8.655, 4.036, 7.48], [6.038, 0.501, 6.363], [2.982, 7.394, 12.46], [9.465, 2.635, 5.486], [2.039, 3.812, 11.001], [4.958, 1.707, 6.237], [1.26, 6.576, 5.537], [10.224, 6.617, 6.101], [4.129, 7.272, 11.381], [5.803, 1.118, 14.918], [4.867, 2.524, 10.266], [9.04, 8.336, 14.56], [5.891, 5.716, 7.205], [1.317, 1.88, 8.504], [0.708, 3.971, 7.008], [6.542, 0.553, 9.481], [5.438, 4.597, 12.19], [0.189, 0.71, 8.663], [9.818, 6.382, 7.673], [7.919, 8.251, 12.178], [0.458, 9.828, 7.829], [9.933, 0.17, 5.538], [5.15, 0.946, 10.351], [9.016, 1.282, 6.254], [3.532, 3.198, 10.816], [6.062, 6.858, 6.031], [0.092, 0.254, 10.209], [9.345, 1.273, 7.874], [4.539, 5.926, 8.096], [1.496, 5.093, 11.836], [2.402, 7.455, 7.566], [9.91, 6.56, 12.74], [9.585, 5.311, 5.363], [0.242, 0.085, 11.822], [4.792, 5.784, 11.341], [4.741, 8.423, 7.617], [5.918, 6.023, 14.855], [9.276, 8.033, 12.997], [5.104, 2.772, 8.719], [6.979, 4.863, 14.479], [5.697, 9.625, 5.54], [1.774, 3.389, 8.073], [1.43, 2.573, 11.883], [5.662, 4.224, 6.605], [7.592, 1.743, 9.796], [3.788, 7.325, 8.373], [7.051, 9.688, 10.199], [4.386, 4.48, 22.184], [7.886, 9.732, 22.202], [6.136, 1.815, 21.087], [7.886, 0.7, 20.81], [2.614, 7.22, 19.006], [0.223, 6.994, 16.704], [6.138, 8.438, 22.572], [4.387, 3.227, 20.599], [7.89, 8.482, 20.617], [7.889, 1.773, 16.564], [1.995, 9.39, 17.553], [6.134, 5.627, 22.617], [6.133, 0.381, 22.623], [1.547, 10.115, 15.18], [7.438, 9.532, 17.32], [4.187, 1.197, 18.109], [4.711, 4.245, 18.616], [8.044, 5.624, 18.652], [4.603, 2.981, 17.138], [4.386, 0.699, 20.802], [0.815, 7.989, 18.396], [0.612, 2.708, 18.181], [4.385, 9.734, 22.199], [0.886, 0.701, 20.803], [0.886, 4.481, 22.19], [7.871, 0.776, 18.158], [4.388, 8.479, 20.616], [4.24, 2.799, 14.906], [7.884, 4.479, 22.188], [8.151, 6.434, 16.871], [2.636, 0.384, 22.62], [6.077, 1.459, 18.91], [6.253, 6.983, 19.033], [0.864, 1.287, 16.834], [2.638, 7.07, 21.096], [9.632, 3.188, 22.563], [10.074, 9.479, 17.465], [2.672, 7.639, 15.176], [3.443, 9.393, 16.094], [4.073, 6.261, 15.554], [9.639, 8.44, 22.573], [9.987, 5.217, 16.186], [4.814, 7.931, 16.493], [3.171, 4.47, 15.388], [7.886, 5.955, 20.804], [9.635, 1.818, 21.091], [4.45, 4.015, 13.268], [9.637, 7.071, 21.098], [2.638, 5.628, 22.617], [9.537, 4.377, 18.033], [1.793, 0.184, 12.38], [9.559, 7.088, 19.053], [4.164, 5.798, 17.575], [2.637, 3.188, 22.555], [0.881, 3.228, 20.606], [9.637, 0.383, 22.624], [2.636, 1.817, 21.086], [7.885, 3.228, 20.602], [8.52, 4.886, 14.867], [9.636, 5.628, 22.618], [0.888, 5.952, 20.803], [4.454, 9.767, 18.007], [0.886, 8.478, 20.616], [4.547, 7.771, 18.472], [0.886, 9.735, 22.198], [6.137, 7.07, 21.096], [6.135, 3.186, 22.556], [8.741, 8.317, 16.522], [2.575, 2.093, 18.931], [3.46, 1.004, 16.182], [4.387, 5.953, 20.799], [2.636, 8.44, 22.57], [8.129, 3.458, 10.778], [6.342, 3.466, 15.056], [0.639, 4.83, 14.325], [0.826, 10.199, 16.782], [10.455, 2.527, 12.404], [6.353, 10.378, 12.696], [6.889, 2.073, 15.506], [9.587, 1.645, 18.946], [0.996, 3.877, 16.578], [1.706, 3.863, 15.12], [2.063, 2.343, 14.466], [1.845, 1.18, 15.559], [2.4, 1.595, 12.941], [4.225, 9.578, 14.155], [2.124, 8.889, 13.492], [6.554, 4.335, 18.561], [5.969, 3.45, 11.089]]}, "run_times": ["melt and quench of 2 cells with the learned potential PET-MAD, 64 runs (161 atoms): 4,097 to 6,039 s each on 4 vCPUs (AMD EPYC).", "r²SCAN relaxation, 128 runs (161 atoms): 120 to 942 s each on 16 vCPUs (AMD EPYC, Intel Xeon).", "HSE06 single point, 4 runs (161 atoms): 430 to 622 s each on 16 vCPUs (AMD EPYC)."]}